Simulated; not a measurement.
{"formula": "CaAgF5", "space_group": "P-1", "property": "electric field gradients and quadrupole couplings", "method": {"name": "r²SCAN", "program": "dft", "known_error": "In our tests on 74 crystals, none a known magnet or with a U, 83 quadrupole couplings lay typically 10% from the measured ones, but small ones can be far off, and in four salts with nearly degenerate d orbitals Fe's Mössbauer splittings were mostly 1.6 to 3 times too large."}, "notes": ["The gradients are for atoms at rest. Vzz is the tensor's principal value of largest size. A coupling is the size of eQVzz/h, for the isotope's tabulated quadrupole moment Q (Stone, IAEA, INDC(NDS)-0833, 2021). A site's number counts its element's sites in the structure's order.", "The gradients are those of the magnetic state, whose order, uneven filling of the orbitals or slight distortion can give a site a gradient or an asymmetry that the structure's symmetry forbids. Where it makes a site's atoms differ, the largest is given. An NQR line leaves out the hyperfine field of that order, which would split it.", "The remaining notes are on the crystal's structure and ground state.", "r²SCAN can choose the wrong magnetic order, or give one to a crystal that really has none."], "caution": "The crystal's structure or ground state is in some doubt; see the notes after the results.", "values": {"sites": {"Ag1": {"Vzz_1e21_V_per_m2": 3.98, "asymmetry": 0.47}, "Ag2": {"Vzz_1e21_V_per_m2": -32.7, "asymmetry": 0.14}, "Ca": {"Vzz_1e21_V_per_m2": 1.89, "asymmetry": 0.57, "Vzz_axis": "at 88° to its shortest bond (to F)", "isotope": "43Ca", "quadrupole_coupling_size_MHz": 1.87, "highest_NQR_line_MHz": 0.386}, "F1": {"Vzz_1e21_V_per_m2": 12.6, "asymmetry": 0.36}, "F2": {"Vzz_1e21_V_per_m2": 22.6, "asymmetry": 0.02}, "F3": {"Vzz_1e21_V_per_m2": 14.6, "asymmetry": 0.0}, "F4": {"Vzz_1e21_V_per_m2": 11.8, "asymmetry": 0.38}, "F5": {"Vzz_1e21_V_per_m2": 19.4, "asymmetry": 0.23}}}, "structure": {"cell": {"a": 5.639, "b": 5.812, "c": 7.967, "alpha": 107.95, "beta": 95.84, "gamma": 110.07}, "sites": [["Ag", "1a", 0, 0, 0], ["Ag", "1g", 0, 0.5, 0.5], ["Ca", "2i", 0.4634, 0.228, 0.7636], ["F", "2i", 0.1171, 0.8868, 0.7627], ["F", "2i", 0.2172, 0.3749, 0.6156], ["F", "2i", 0.2545, 0.8933, 0.1275], ["F", "2i", 0.3062, 0.3511, 0.038], ["F", "2i", 0.3083, 0.761, 0.4704]], "relaxed_in": "r²SCAN", "starting_structure": "a calculated one from the Materials Project"}, "ground_state": {"method": "r²SCAN", "program": "dft", "energy_above_hull_meV_per_atom": 77, "magnetic_order": "antiferromagnetic", "kind_of_order_is_decided_in_this_method": false}, "notes_on_the_results": {"notes": ["The remaining notes are on the crystal's structure and ground state.", "Started from a learned potential's guess instead, DFT relaxes the crystal into another form, with space group P-1 and 13.68 Å³ per atom, which is 22 meV per atom lower, and which the energy above the hull doesn't count.", "Another structure of this formula, one from the Materials Project in space group P-1 too but 13% smaller in volume, lies 13 meV per atom below the crystal.", "Without a U, the gap in r²SCAN of a compound with moments on an open d shell can be several times too narrow."]}, "run_times": {"this_property": ["r²SCAN single point with electric field gradients (28 atoms, 96 k-points, spin-polarised): 79 s on 16 vCPUs (AMD EPYC)."]}}